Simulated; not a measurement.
{"formula": "Sr3Fe2RhO9", "space_group": "P4/mmm", "property": "relaxed structure and formation energy", "method": {"name": "r²SCAN+U (U = 2.5 eV on Fe)", "program": "dft", "known_error": "On oxides and halides with a U in our tests, it missed measured formation enthalpies by 0.03 eV per atom and volumes by 1% on average. Its competing phases and elements may have used any of our builds. Put on one zero, their energies agreed within 0.13 meV per atom in nine of ten, but about one magnetic run in fifty ended in another state."}, "notes": ["A learned potential took the relaxation's first steps, and DFT finished it. No distortion of lower symmetry was looked for, except any that an order of spins or orbitals brings, so the crystal may be unstable against one.", "The hull is built from a list of measured and predicted phases of these elements, in the same method. Most of those were relaxed by a learned potential and then loosely by DFT, which in a few left the potential's cell as it was.", "The energies of the metals with a U, and of O₂, F₂ and Cl₂, each have a shift that is fitted to measured formation enthalpies.", "The states at the Fermi level are averaged over about 0.1 eV.", "A label such as Sr1 counts that element's sites, in the structure's order.", "The formation energy is relative to fcc Sr (ferromagnetic in r²SCAN, unlike the real metal; the moments lower that metal by about 8 meV per Sr atom), Fe's fitted energy, fcc Rh and O₂'s fitted energy.", "The calculation leaves out spin–orbit coupling, which is strong on Rh, and can change or remove the moments, and with them the order and any gap.", "r²SCAN+U can choose the wrong magnetic order, or give one to a crystal that really has none."], "caution": "Some of these results are doubtful; see the notes after them.", "values": {"formation_energy_eV_per_atom": -2.126, "energy_above_hull_meV_per_atom": 26, "band_gap_eV": 0.0, "states_at_fermi_level_per_eV_per_atom": 0.19, "unenhanced_sommerfeld_coefficient_mJ_per_K2_per_mol_of_atoms": 0.44, "density_g_per_cm3": 5.86, "volume_Å3_per_atom": 11.75, "magnetic_order": "ferromagnetic", "kind_of_order_is_decided_in_this_method": true, "net_moment_μB_per_formula_unit": 10.02, "dimensions_of_bonding": 3, "is_polar": false, "nearest_neighbours_Å": {"Fe–O": 1.93, "Rh–O": 1.94, "Sr–O": 2.68}, "neighbours": {"Sr1 and Sr2": "12 O at 2.68 to 2.84 Å [SrO₁₂ cuboctahedron]", "Fe": "6 O (1 at 1.93, 4 at 1.94 and 1 at 1.97 Å) [FeO₆ octahedron]", "Rh": "6 O (4 at 1.94 and 2 at 1.99 Å) [RhO₆ octahedron]", "O1 and O4": "2 Fe at 1.93 to 1.94 Å (179 to 180° apart) and 4 Sr at 2.68 to 2.74 Å", "O2": "2 Rh at 1.94 Å (180° apart) and 4 Sr at 2.84 Å", "O3": "1 Fe at 1.97 Å, 1 Rh at 1.99 Å (Fe–O–Rh 180°) and 4 Sr at 2.74 Å"}, "shortest_distances_of_other_pairs_Å": {"Sr–Fe": 3.32, "Sr–Rh": 3.44, "Sr–Sr": 3.8, "Fe–Fe": 3.85, "Rh–Rh": 3.87, "Fe–Rh": 3.95}, "lowest_mixture_of_other_formulas": [{"formula": "Sr2FeRhO6", "space_group": "Fm-3m", "share_of_atoms": 0.667, "formation_energy_eV_per_atom": -2.11, "structure_is_from": "Alexandria"}, {"formula": "SrFeO3", "space_group": "Pm-3m", "share_of_atoms": 0.333, "formation_energy_eV_per_atom": -2.236, "structure_is_from": "the Materials Project"}], "energy_above_that_mixture_meV_per_atom": 26}, "structure": {"cell": {"a": 3.871, "c": 11.756}, "sites": [["Sr", "1a", 0, 0, 0], ["Sr", "2g", 0, 0, 0.3231], ["Fe", "2h", 0.5, 0.5, 0.1638], ["Rh", "1d", 0.5, 0.5, 0.5], ["O", "1c", 0.5, 0.5, 0], ["O", "2e", 0, 0.5, 0.5], ["O", "2h", 0.5, 0.5, 0.3311], ["O", "4i", 0, 0.5, 0.165]], "relaxed_in": "r²SCAN+U (U = 2.5 eV on Fe)", "before_relaxation": {"source": "a calculated one, made by putting other elements into a structure from the Materials Project or the Crystallography Open Database and relaxing it with the learned potential PET-OMat", "space_group": "P4/mmm", "cell": {"a": 3.916, "c": 11.99}, "sites": [["Sr", "1a", 0, 0, 0], ["Sr", "2g", 0, 0, 0.3224], ["Fe", "2h", 0.5, 0.5, 0.1631], ["Rh", "1d", 0.5, 0.5, 0.5], ["O", "1c", 0.5, 0.5, 0], ["O", "2e", 0, 0.5, 0.5], ["O", "2h", 0.5, 0.5, 0.3347], ["O", "4i", 0, 0.5, 0.1678]]}}, "notes_on_the_results": {"notes": ["Through its 12 O, Sr1 shares faces with 6 Sr and 8 Fe, and corners with 12 Sr. Through its 12 O, Sr2 shares faces with 6 Sr, 4 Fe and 4 Rh, and corners with 12 Sr. Through its 6 O, Fe shares faces with 8 Sr, and corners with 5 Fe (Fe–O–Fe 179 to 180°) and 1 Rh. Through its 6 O, Rh shares faces with 8 Sr, and corners with 2 Fe and 4 Rh (Rh–O–Rh 180°).", "Another structure of this formula, one from Alexandria in space group P-3m1, lies 13 meV per atom below the crystal. That structure has a formation energy of −2.139 eV per atom and 12.2 Å³ per atom, and is listed with 15 atoms in its primitive cell. On its own mesh of k-points, that structure's gap is 0.2 eV in r²SCAN+U (a full calculation may find another magnetic order, and a gap that differs by about 1 eV).", "The Fe and Rh ions lie on a symmetry axis and, by a rough count from the net moment, may have their d level partly filled, and no run started from a Jahn–Teller distortion that alternates from ion to ion. So r²SCAN+U could have missed a gap that needs such a distortion, or an order of the orbitals or charges.", "Occupations of the d shells' natural orbitals, out of 1 for each spin, with U = 2.5 eV on Fe: Fe, majority 1.00 × 3, 0.90, 0.89 and minority 0.28, 0.26, 0.17 × 2, 0.16.", "The electrons with a U may settle in several states, and this is the lowest that a search found in this cell.", "The crystal comes out as a metal with its U, which suits insulators: a U favours moments, and an order of charges or orbitals that would open a gap can be missed."]}, "run_times": {"relaxation_and_ground_state": ["r²SCAN+U single point, 11 runs (15 atoms, spin-polarised): from 6 s (32 k-points, light settings) to 39 s (648 k-points) on 4 vCPUs, summing to 2.8 min.", "r²SCAN+U search for the lowest filling of the orbitals, 2 runs (15 atoms, 16 k-points, spin-polarised, light settings): 15 to 20 s each on 4 vCPUs.", "r²SCAN+U relaxation, 3 runs (15 atoms, spin-polarised): from 39 s (196 k-points, 6 steps) to 46 s (648 k-points, 4 steps) on 4 vCPUs (Intel Xeon 6975P-C), summing to 2.1 min.", "r²SCAN+U single point (15 atoms, 144 k-points, light settings): 16 s on 4 vCPUs (AMD EPYC).", "r²SCAN+U single point, 2 runs (30 atoms, 72 k-points, spin-polarised, light settings): 22 to 28 s each on 16 vCPUs (AMD EPYC).", "r²SCAN+U single point, 4 runs (15 atoms, spin-polarised, light settings): from 12 s (144 k-points) to 21 s (288 k-points) on 4 vCPUs (AMD EPYC), summing to 67 s.", "r²SCAN+U single point, 14 runs (spin-polarised): from 11 s (30 atoms, 72 k-points, light settings) to 59 s (60 atoms, 162 k-points) on 16 vCPUs (AMD EPYC), summing to 5.1 min.", "r²SCAN+U relaxation, 8 runs (spin-polarised): from 19 s (15 atoms, 200 k-points, 9 steps) to 1.8 min (60 atoms, 98 k-points, 6 steps) on 16 vCPUs (AMD EPYC), summing to 7.3 min.", "r²SCAN+U single point with band energies (15 atoms, 648 k-points, bands at 126 k-points, spin-polarised): 2.0 min on 4 vCPUs (Intel Xeon Platinum 8375C).", "Together these used 4.1 vCPU-hours."]}}